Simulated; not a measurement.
{"film": "WSi2", "face": "tetragonal WSi₂(112)", "precursor": "WOF4", "co_reactants": ["SiHCl3", "H2"], "about": "A calculated cycle of thermal atomic layer deposition (ALD), in growth on one face of the film itself, so it says nothing of nucleation on another material. Its values are calculated, and use a measurement only where they say so. The precursor and the process may never have been tried, and volatility wasn't calculated. * marks an adsorbed species, (g) a gas and (s) a solid. Formulas show which atoms are joined, and no multiple bonds.", "caveat": "In rev-vdW-DF2's tests of this slab with Cl, CO and an adatom, a finer k-mesh than the energies' moved an energy of adsorption by up to 0.005 eV (0.3%), a wider cell (where the site was the same) by 0.04 eV (2.4%), and more held layers by 0.09 eV (5.5%), where the percentages are of those energies' mean size. Its outer atoms shift off their symmetric places, in patterns that lie within 0.02 eV a cell of one another. The film is taken to be this form of the crystal, though it may grow in another, or be amorphous.", "series": ["Thermal ALD on tetragonal WSi₂(112) with SiHCl3 and then H2, in which the metal's precursor changes", "Thermal ALD on tetragonal WSi₂(112) from WOF4, in which the co-reactant changes", "Thermal ALD from WOF4 and SiHCl3 and then H2, in which the film or its face changes"], "conditions": "WOF4 at 10 Pa for 2 s, then SiHCl3 at 100 Pa for 10 s, then H2 at 100 Pa for 10 s, each followed by 5 s in vacuum.", "method": {"slab": "The slab was cut from the crystal at rev-vdW-DF2's lattice (a = 3.226, c = 7.858 Å), and is 8.4 Å thick, with its lowest 57% of atoms held and Si outermost. In rev-vdW-DF2 it had the lowest surface energy of 19 endings of 9 low-index faces that aren't polar, each in its smallest cell, at chemical potentials midway between those of the film's equilibria with its two neighbouring solids.", "dft": "Plane-wave PAW DFT in our DFT code. Each adsorbed fragment and each step was calculated alone on a slab about 11 to 14 Å wide. Learned potentials proposed poses and paths, and rev-vdW-DF2 gave the structures and the adsorbates' harmonic vibrations. r²SCAN+rVV10, optB88-vdW and RPBE are single points on those. optB88-vdW is close kin to rev-vdW-DF2, so their agreement shows little. RPBE has no dispersion, and can leave a molecule unbound on those structures, which acts as a false barrier to its landing, so its kinetics means little for bulky precursors.", "network": "The steps were listed by rule: the loss of each ligand, the scissions of small fragments, chosen transfers of H and of ligands, and the ways to volatile products. A step outside that list may be faster. A metal complex or silane that any of our cycles doses is taken only in the pose in which it lands, even where a step makes it on the face. Some have a form that is lower by 0.2 to about 2 eV, so such a step can be far too slow.", "rates": "Harmonic transition-state theory, on the adsorbates' own modes less a saddle's lowest, with those under 50 cm⁻¹ raised to that, and ideal gases with their full entropy. There's no tunnelling, and equivalent paths count once. Diffusion and a molecule's landing in its adsorbed state are assumed to have no barrier. An atom joins or leaves a solid, with no barrier, as a bare adatom. On a flat face a lone one usually lies well above the solid, so the last ligand may leave more easily at a real step or island. A metal atom can also do so with one of the face's O, as at a kink, and in a further run with one halogen. Either can give etching, which may or may not be real. Where DFT's layers of a compound film's own elements, or of Al or Zn, gather into islands, atoms also pass straight between those and the solids, which can speed etching as well as growth, though a step's values are a lone adatom's. Other atoms first have to leave theirs.", "simulation": "Our own mean-field rate equations, with 15 sites a nm² and nothing fitted to measurements, ran from the clean face for up to 100 cycles. Residues can go on building up for thousands, so even a growth that isn't marked as still changing may later fall, or stop. By-products never return, one with a metal, Si or B but no C or H leaves no faster than its vapour pressure in that functional allows (where it isn't also a reactant, and the calculated solids and 100 Pa of O2 can make it up; RPBE's is often many powers of ten above the others', and can give false etching), and the face keeps its structure. In a cycle, residues stay on top and block the face, and a solid that their chemical potentials favour is only noted. The precursor was also run by itself, on the steps that all its cycles on this face share, and once more with its metal's carbides, nitrides, oxides and phosphides free to grow and one atomic layer of the film within reach. Any carbon of its own can also become graphite, with no barrier, in a third such run, and in no other. In those three its own O, and its N except on a nitride, are crowded as its other fragments are. No other solid has a surface of its own, so the model can miss the growth of an oxide that ends a real window. The cycles ended sooner only where they repeated exactly, or were very slow to integrate. Any others are marked as still changing if their deposit varied by over 5% plus 0.005 atoms a nm² in the last 30, unless they swing. A swing's mean can depend on the time steps. The metal and each calculated compound of the film's two elements can grow, with no barrier to nucleation or to mixing, though a bare metal atom reaches a compound only through its pure solid, and one atomic layer of the earlier film can react in each cycle, or in the whole of a reactant's run by itself. Many windows rest on that depth. Si or B that nothing takes up stays adsorbed, so its dose limits itself by assumption. Bare foreign adatoms that are under 1e-20 a site name no solid, unless the face also holds islands of them, or bare carbon chains.", "crowding": "A fragment's binding weakens as in DFT's layers of it, or of one with the same two or more atoms other than H, and steeply beyond the densest, which a small cell can make too sharp for a large ligand. Any other, and NH3, is raised by the layer's spreading pressure times its van der Waals footprint, and if it's volatile by at most its binding. Any attraction in DFT's layers is left out, unless single atoms gather into islands. A gas with a calculated vapour pressure counts as volatile above 1e-4 Pa, a sharp switch that can itself start or stop the growth. Only this cycle's own layers lend their curves, so another cycle on this face may crowd the same fragment differently. A molecule that may lie on top of the layer takes almost no room, so one that evaporates slowly can pile up past a layer. A metal complex's saddle is raised as its reactants are, and any other by the mean of its two sides. There are no hydrogen bonds between unlike species, so NH3 and H2O are hindered too much. In 5678 of our rev-vdW-DF2 calculations of a fragment or a saddle in a layer of another, made after this rule was chosen, the mean rise was 0.52 eV, and 0.80 eV by this rule, whose mean error was 0.50 eV (77% of the rises' mean size). 40% of those layers were of O, CO, Cl or F, and 75% on pure metals. A full layer can jam, since a step's products need their whole size in it, which can give a false lack of growth. Growth can be very sensitive to those sizes: making one residue 7% smaller cut one cycle's a hundredfold, and giving fragments that differ only in H their own sizes, in place of one, moved some onsets by over 200 K, in several functionals alike. The model also assumes that H crowds only H, that bare metal atoms crowd only each other, that a co-reactant's own O, N, halogen, Si, B, Al or Zn species crowd only each other (but for O beside a halide or oxide precursor), and that all the rest crowd each other. In DFT's layers those groups do crowd each other. The assumption stands in for a real layer's defects and for reactions on top of it, so the groups' amounts can add up to more than a real face holds. One further run has a single group."}, "checks_against_measurements": ["This model missed our pass mark against published processes (70% of each outcome right, and temperatures within 50 K, better than guessing their median and 75% in order). So did an earlier version, whose cases guided its changes. It ran at its own doses, on flat faces, and is fitted to no case, but wasn't built blind to any. Growth counted, self-limited or not, at any temperature that the paper tried, unless one foreign solid stayed favoured. The figures are rev-vdW-DF2's. Its new cases are too few for a pass. Of 6 processes that grew the metal, it grew it in 3, but all of those are just old cases with one more dose. In 6 that grew an oxide or a nitride, it grew no metal, but nothing else either. For 7 precursors, its temperatures of decomposition were a mean 219 K from the published ones (42% of the absolute temperature; +162 K with its sign), or 120 K (23%; +40 K) if their carbon can become graphite, against 85 K for guessing their median. Many of the published ones are only upper bounds, and one is disputed. On the old cases, which are no test of the changes, it grew the metal in 19 of the 24 that did (RPBE in 4, and rev-vdW-DF2 in 2 if every adsorbate crowds every other), and wrongly in 3 of the 11 that didn't. It was off by 78 K (16%; +58 K) in 18 lowest reported temperatures of growth, against 47 K for guessing, and by 267 K (50%; +255 K) in 8 of decomposition, or 126 K (24%; +37 K) with graphite, against 86 K. Temperatures outside 50 to 650 °C count as those ends, and without graphite 9 of the 15 precursors didn't decompose below 650 °C. Most of the processes that grew the metal burn the ligands of Ru, Rh or Ir, and none confirms the model's growth from a chloride, or of a silicide or an aluminide.", "Against the tabulated enthalpies of 26 whole reactions of 12 precursors (halides, carbonyls and RuO₄), for each molecule of precursor, the mean absolute error was 1.57 eV (47% of the mean size) in rev-vdW-DF2, 1.59 (47%) in r²SCAN+rVV10, 1.94 (57%) in optB88-vdW and 1.76 (52%) in RPBE. Every one was too far uphill in every method, so the methods' spread doesn't show this error. VASP repeated three of them in all but RPBE, and was a further 0.05 to 0.36 eV uphill (2% to 13% of the error). In rev-vdW-DF2, 93 differences between them of over 0.3 eV (5.1 on average) were 15% off, and 95% had the right sign. So rev-vdW-DF2 missed our pass mark (0.5 eV and 15%). For 3 that burn two precursors' ligands, the mean absolute error was 5.53 eV (8.9% of the mean size) in rev-vdW-DF2, 4.46 (7.1%) in r²SCAN+rVV10, 5.67 (9.1%) in optB88-vdW and 4.88 (7.8%) in RPBE. So rev-vdW-DF2 missed our pass mark (the same).", "Against 15 barriers of small molecules on Ru, Rh, Ir and NiAl, derived from measurements (three are those of functionals that match molecular beams, one of them RPBE), the mean absolute error was 0.41 eV (46% of the mean size) in rev-vdW-DF2, 0.50 (55%) in r²SCAN+rVV10, 0.35 (39%) in optB88-vdW and 0.16 (18%) in RPBE. On average rev-vdW-DF2 put the 7 from the gas 0.56 eV (77%) too low, the 5 splittings on the surface 0.29 eV (31%) too low and the 3 recombinations 0.28 eV (22%) too high. In rev-vdW-DF2, 29 differences between them of over 0.2 eV (0.87 on average) were 58% off, and 86% had the right sign. So rev-vdW-DF2 missed our pass mark (0.2 eV and 25%, with differences under 50% off and 85% right in sign). RPBE met it. Trends between faces are barely tested. No measured case had a halogen, a precursor or a large ligand, or was on Mo or a silicide.", "Against 9 binding energies of H, O and small molecules on Ru, Rh and Ir, derived from measurements, the mean absolute error was 0.33 eV (29% of the mean size) in rev-vdW-DF2, 0.49 (43%) in r²SCAN+rVV10, 0.33 (29%) in optB88-vdW and 0.29 (25%) in RPBE. In rev-vdW-DF2, all of them were too strong. RPBE's error is mostly that of NH₃ and two alkanes, which it binds too weakly or not at all. In rev-vdW-DF2, 7 differences between them of over 0.2 eV (0.61 on average) were 25% off, and 100% had the right sign. So rev-vdW-DF2 missed our pass mark (0.2 eV and 25%, with differences under 50% off and 85% right in sign). Trends between faces are barely tested. No measured case had a halogen, a precursor or a large ligand, or was on Mo or a compound."], "this_network": {"fragments": 78, "steps": {"with a saddle": 112, "with no saddle on their lowest proposed path": 8, "with an estimated top": 3, "dropped, since a fragment of theirs falls apart by itself": 3}, "layers": 11}, "how_steps_are_given": "Each functional's list is the reaction energy and the barrier (electronic, in eV), and log10 of the rate constant per second at 200, 300 and 400 °C. All are for the bare face, and count from reactants that lie apart, so crowding changes them. A rate is the constant times each reactant's coverage, and a landing's is for one site at its dose's pressure. The bonds and the prefactor are rev-vdW-DF2's, and the prefactor goes with the electronic barrier at 300 °C. The lists of fastest steps rank only scissions, chosen transfers and desorption, and not additions or most other reverse steps, which may be faster.", "cycle": {"simulation": "rev-vdW-DF2's at 500 °C", "outcome": "self-limited growth, off the film's composition", "its last cycle's balance for each W atom, to two figures, without traces but with side reactions, which an endless supply of gas can make huge": "2.1 WOF4(g) + 3.3 SiHCl3(g) + 2.3 H2(g) → W(s) + WO2F2(g) + 0.69 SiF4(g) + 0.065 SiHF3(g) + 1.1 SiCl2(g) + 1.5 SiF2(g) + 7.8 HCl(g) + 0.069 HF(g)", "route": "One closed route along that cycle's net flows, for one unit of W. Others run beside it, so its net reaction needn't be the balance.", "net": {"reaction": "2 WOF4(g) + 3 SiHCl3(g) + 3 H2(g) → W(s) + WO2F2(g) + 3 SiF2(g) + 9 HCl(g)", "electronic energy, and free energy at 200, 300 and 400 °C with each gas at 1 bar, in eV": {"rev-vdW-DF2": [7.36, 3.41, 2.63, 1.85], "r²SCAN+rVV10": [8.66, 4.71, 3.93, 3.15], "optB88-vdW": [7.77, 3.82, 3.03, 2.26], "RPBE": [6.9, 2.94, 2.16, 1.38]}, "agreement": "The functionals agree on the sign at 300 °C, where they differ by up to 1.77 eV, or 60% of its mean size.", "by_other_methods": {"about": "Enthalpy at 298 K, partly from measurement. The gases and the solid's free atoms are in each method, in Gaussians, with rev-vdW-DF2's vibrations. The atoms condense by their elements' measured enthalpies of sublimation (CRC Handbook, 2000), and a compound forms from its elements in rev-vdW-DF2. It has no spin–orbit coupling, whose lowering of a heavy atom would put deposition further downhill. No rate or simulation uses it. Against the tabulated enthalpies of 12 reductions of gaseous halides and oxides by H₂, the mean absolute error was 0.46 eV (20% of the mean size) in ωB97M-V, 0.55 (23%) in ωB97M(2) and 0.35 (15%) in CCSD(T). So ωB97M-V missed our pass mark (0.5 eV and 15%). On the 26 reactions by which the slabs' methods were checked, the mean absolute error was 0.72 eV (21% of the mean size) in ωB97M-V, 0.85 (25%) in ωB97M(2) and 0.32 (9.4%) in CCSD(T). On the 3 that burn ligands, the mean absolute error was 1.68 eV (2.7% of the mean size) in ωB97M-V, 1.68 (2.7%) in ωB97M(2) and 0.32 (2.1%) in CCSD(T) (on the 1 that gave a value). No scored case had Rh or Ir.", "enthalpy_at_25_°C_eV": {"CCSD(T)": 6.47, "ωB97M-V": 6.3, "ωB97M(2)": 6.84}}}, "doses": [{"dose": "WOF4", "sum": "2 WOF4(g) → W(s) + WO2F2(g) + 6 F*", "steps": [{"step": "WOF4(g) → WOF4*", "times": "2", "rev-vdW-DF2": [-0.56, 0.0, 3.7, 3.6, 3.6], "r²SCAN+rVV10": [-0.63, 0.0, 3.7, 3.6, 3.6], "optB88-vdW": [-0.69, 0.0, 3.7, 3.6, 3.6], "RPBE": [-0.02, 0.0, 0.0, 0.2, 0.4]}, {"step": "WOF4* → WOF3* + F*", "times": "2", "rev-vdW-DF2": [-2.41, 0.03, 12.1, 12.1, 12.1], "r²SCAN+rVV10": [-2.79, 0.0, 13.0, 13.1, 13.1], "optB88-vdW": [-2.33, 0.07, 11.7, 11.7, 11.8], "RPBE": [-1.87, 0.45, 7.6, 8.4, 9.0], "bonds_at_the_saddle": "W–F 2.22 Å", "log10_prefactor": 12.3}, {"step": "WOF3* → WOF2* + F*", "times": "2", "note": "Its lowest proposed path had no saddle. Any further barrier is the height of a pose on that path over the lowest one.", "rev-vdW-DF2": [-0.48, 0.0, 13.0, 13.1, 13.1], "r²SCAN+rVV10": [-0.62, 0.0, 13.0, 13.1, 13.1], "optB88-vdW": [-0.42, 0.0, 13.0, 13.1, 13.1], "RPBE": [-0.44, 0.0, 13.0, 13.1, 13.1], "log10_prefactor": 13.1}, {"step": "WOF2* → WOF* + F*", "times": "2", "note": "Its lowest proposed path had no saddle. Any further barrier is the height of a pose on that path over the lowest one.", "rev-vdW-DF2": [-1.59, 0.0, 13.0, 13.1, 13.1], "r²SCAN+rVV10": [-1.69, 0.0, 13.0, 13.1, 13.1], "optB88-vdW": [-1.56, 0.0, 13.0, 13.1, 13.1], "RPBE": [-1.82, 0.0, 13.0, 13.1, 13.1], "log10_prefactor": 13.1}, {"step": "WOF* → WO* + F*", "rev-vdW-DF2": [-0.36, 0.89, 3.3, 4.9, 6.1], "r²SCAN+rVV10": [-0.3, 0.94, 2.8, 4.5, 5.7], "optB88-vdW": [-0.35, 0.9, 3.2, 4.8, 6.0], "RPBE": [-0.55, 0.95, 2.7, 4.4, 5.7], "bonds_at_the_saddle": "W–F 2.12 Å", "log10_prefactor": 12.8}, {"step": "WO* → W(s) + O*, as at a kink, with no saddle by assumption", "reaction_energy_eV": {"rev-vdW-DF2": -0.54, "r²SCAN+rVV10": -0.7, "optB88-vdW": -0.56, "RPBE": -0.1}}, {"step": "WOF* + O* → WO2F*", "rev-vdW-DF2": [-0.07, 1.04, 1.6, 3.5, 4.9], "r²SCAN+rVV10": [0.01, 1.25, -0.7, 1.6, 3.3], "optB88-vdW": [-0.05, 1.03, 1.7, 3.6, 4.9], "RPBE": [-0.13, 1.11, 0.9, 2.9, 4.4], "bonds_at_the_saddle": "W–O 3.39 Å", "log10_prefactor": 12.7}, {"step": "WO2F* + F* → WO2F2*", "rev-vdW-DF2": [0.84, 1.22, -0.8, 1.5, 3.1], "r²SCAN+rVV10": [0.99, 1.41, -2.8, -0.2, 1.7], "optB88-vdW": [0.75, 1.13, 0.3, 2.4, 3.8], "RPBE": [0.92, 1.39, -2.5, 0.1, 1.9], "bonds_at_the_saddle": "W–F 2.58 Å", "log10_prefactor": 12.3}, {"step": "WO2F2* → WO2F2(g)", "rev-vdW-DF2": [3.0, 3.0, -13.1, -7.7, -3.9], "r²SCAN+rVV10": [3.47, 3.47, -18.0, -11.8, -7.4], "optB88-vdW": [3.05, 3.05, -13.6, -8.1, -4.3], "RPBE": [1.8, 1.8, -0.3, 2.8, 5.1], "log10_prefactor": 18.7}]}, {"dose": "SiHCl3", "sum": "3 SiHCl3(g) + 6 F* → 3 SiF2(g) + 3 HCl(g) + 6 Cl*", "steps": [{"step": "SiHCl3(g) → SiHCl3*", "times": "3", "rev-vdW-DF2": [-0.4, 0.0, 4.8, 4.8, 4.8], "r²SCAN+rVV10": [-0.41, 0.0, 4.8, 4.8, 4.8], "optB88-vdW": [-0.5, 0.0, 4.8, 4.8, 4.8], "RPBE": [0.22, 0.22, -1.1, -0.4, 0.1]}, {"step": "SiHCl3* → SiCl3* + H*", "times": "3", "rev-vdW-DF2": [-1.3, 0.46, 7.7, 8.4, 8.9], "r²SCAN+rVV10": [-1.46, 0.52, 7.0, 7.8, 8.5], "optB88-vdW": [-1.28, 0.51, 7.1, 7.9, 8.5], "RPBE": [-1.26, 0.64, 5.7, 6.8, 7.6], "bonds_at_the_saddle": "Si–H 1.60 Å", "log10_prefactor": 12.4}, {"step": "SiCl3* → SiCl2* + Cl*", "times": "3", "rev-vdW-DF2": [-0.4, 0.23, 10.1, 10.4, 10.7], "r²SCAN+rVV10": [-0.46, 0.26, 9.7, 10.2, 10.5], "optB88-vdW": [-0.33, 0.35, 8.8, 9.4, 9.8], "RPBE": [-0.19, 0.62, 5.8, 7.0, 7.8], "bonds_at_the_saddle": "Si–Cl 2.60 Å", "log10_prefactor": 12.4}, {"step": "SiCl2* → SiCl* + Cl*", "times": "3", "rev-vdW-DF2": [-0.26, 0.29, 9.4, 10.0, 10.4], "r²SCAN+rVV10": [-0.29, 0.36, 8.8, 9.4, 9.9], "optB88-vdW": [-0.25, 0.33, 9.1, 9.7, 10.1], "RPBE": [-0.37, 0.32, 9.1, 9.7, 10.1], "bonds_at_the_saddle": "Cl–Si 2.30 Å", "log10_prefactor": 12.6}, {"step": "SiCl* → Cl* + Si*", "times": "3", "rev-vdW-DF2": [-0.58, 0.32, 9.2, 9.8, 10.2], "r²SCAN+rVV10": [-0.56, 0.39, 8.5, 9.2, 9.7], "optB88-vdW": [-0.51, 0.35, 9.0, 9.6, 10.0], "RPBE": [-0.59, 0.38, 8.6, 9.3, 9.8], "bonds_at_the_saddle": "Si–Cl 2.27 Å", "log10_prefactor": 12.6}, {"step": "Cl* + H* → HCl*", "times": "3", "rev-vdW-DF2": [1.84, 2.05, -8.0, -4.3, -1.7], "r²SCAN+rVV10": [2.06, 2.28, -10.4, -6.3, -3.4], "optB88-vdW": [1.88, 2.12, -8.8, -5.0, -2.3], "RPBE": [1.83, 2.1, -8.6, -4.8, -2.1], "bonds_at_the_saddle": "Cl–H 1.46 Å", "log10_prefactor": 13.7}, {"step": "HCl* → HCl(g)", "times": "3", "rev-vdW-DF2": [0.27, 0.27, 11.5, 11.9, 12.1], "r²SCAN+rVV10": [0.29, 0.29, 11.3, 11.7, 12.0], "optB88-vdW": [0.3, 0.3, 11.2, 11.6, 11.9], "RPBE": [-0.02, 0.0, 13.0, 13.1, 13.1], "log10_prefactor": 14.2}, {"step": "Si* + F* → SiF*", "times": "3", "rev-vdW-DF2": [0.64, 1.33, -1.2, 1.3, 3.0], "r²SCAN+rVV10": [0.6, 1.56, -3.6, -0.7, 1.3], "optB88-vdW": [0.65, 1.32, -1.2, 1.3, 3.0], "RPBE": [0.67, 1.4, -2.0, 0.6, 2.4], "bonds_at_the_saddle": "F–Si 1.79 Å", "log10_prefactor": 12.9}, {"step": "SiF* + F* → SiF2*", "times": "3", "rev-vdW-DF2": [0.1, 0.81, 3.7, 5.2, 6.3], "r²SCAN+rVV10": [0.14, 0.86, 3.1, 4.7, 5.8], "optB88-vdW": [0.0, 0.8, 3.8, 5.3, 6.3], "RPBE": [0.16, 0.96, 2.0, 3.8, 5.1], "bonds_at_the_saddle": "Si–F 1.72 Å", "log10_prefactor": 12.3}, {"step": "SiF2* → SiF2(g)", "times": "3", "rev-vdW-DF2": [1.85, 1.85, -1.7, 1.5, 3.8], "r²SCAN+rVV10": [2.33, 2.33, -6.8, -2.7, 0.2], "optB88-vdW": [1.83, 1.83, -1.4, 1.8, 4.0], "RPBE": [1.39, 1.39, 3.2, 5.6, 7.2], "log10_prefactor": 17.8}]}, {"dose": "H2", "sum": "3 H2(g) + 6 Cl* → 6 HCl(g)", "steps": [{"step": "H2(g) → H2*", "times": "3", "rev-vdW-DF2": [-0.06, 0.0, 5.8, 5.7, 5.7], "r²SCAN+rVV10": [-0.06, 0.0, 5.8, 5.7, 5.7], "optB88-vdW": [-0.08, 0.0, 5.8, 5.7, 5.7], "RPBE": [0.02, 0.02, 5.8, 5.7, 5.7]}, {"step": "H2* → 2 H*", "times": "3", "rev-vdW-DF2": [-1.08, 0.65, 3.4, 4.4, 5.1], "r²SCAN+rVV10": [-1.31, 0.6, 3.8, 4.8, 5.4], "optB88-vdW": [-1.08, 0.72, 2.7, 3.8, 4.6], "RPBE": [-1.06, 0.73, 2.5, 3.7, 4.5], "bonds_at_the_saddle": "H–H 0.95 Å", "log10_prefactor": 10.1}, {"step": "Cl* + H* → HCl*", "times": "6", "values": "as above"}, {"step": "HCl* → HCl(g)", "times": "6", "values": "as above"}]}]}, "competing_reactions": {"fastest_steps_of_each_reactant_and_ligand": {"WOF4*": [{"step": "WOF4* → WOF3* + F*", "values": "as above"}, {"step": "WOF4* → WOF4(g)", "rev-vdW-DF2": [0.56, 0.56, 10.9, 11.7, 12.3], "r²SCAN+rVV10": [0.63, 0.63, 10.1, 11.1, 11.7], "optB88-vdW": [0.69, 0.69, 9.4, 10.5, 11.3], "RPBE": [0.02, 0.02, 13.0, 13.1, 13.1], "log10_prefactor": 16.6}, {"step": "WOF4* + Si* → WOF3* + SiF*", "rev-vdW-DF2": [-1.77, 0.39, 8.5, 9.2, 9.7], "r²SCAN+rVV10": [-2.19, 0.46, 7.7, 8.5, 9.1], "optB88-vdW": [-1.68, 0.36, 8.8, 9.5, 9.9], "RPBE": [-1.2, 0.57, 6.6, 7.6, 8.4], "bonds_at_the_saddle": "W–F 2.06 Å, F–Si 2.01 Å", "log10_prefactor": 12.6}], "SiHCl3*": [{"step": "SiHCl3* → SiHCl3(g)", "rev-vdW-DF2": [0.4, 0.4, 12.3, 12.8, 13.1], "r²SCAN+rVV10": [0.41, 0.41, 12.1, 12.7, 13.1], "optB88-vdW": [0.5, 0.5, 11.2, 11.9, 12.4], "RPBE": [-0.22, 0.0, 13.0, 13.1, 13.1], "log10_prefactor": 16.3}, {"step": "SiHCl3* → SiCl3* + H*", "values": "as above"}, {"step": "SiHCl3* → SiHCl2* + Cl*", "rev-vdW-DF2": [-1.37, 0.53, 6.5, 7.4, 8.1], "r²SCAN+rVV10": [-1.5, 0.63, 5.4, 6.6, 7.4], "optB88-vdW": [-1.35, 0.56, 6.1, 7.1, 7.9], "RPBE": [-1.32, 0.67, 5.0, 6.2, 7.1], "bonds_at_the_saddle": "Si–Cl 2.20 Å", "log10_prefactor": 12.1}], "H2*": [{"step": "H2* → H2(g)", "rev-vdW-DF2": [0.06, 0.06, 11.3, 11.2, 11.2], "r²SCAN+rVV10": [0.06, 0.06, 11.4, 11.3, 11.2], "optB88-vdW": [0.08, 0.08, 11.1, 11.1, 11.1], "RPBE": [-0.02, 0.0, 12.2, 12.0, 11.8], "log10_prefactor": 11.8}, {"step": "H2* → 2 H*", "values": "as above"}, {"step": "H2* + O* → OH* + H*", "rev-vdW-DF2": [-0.95, 0.72, 2.0, 3.2, 4.1], "r²SCAN+rVV10": [-1.1, 0.71, 2.1, 3.3, 4.2], "optB88-vdW": [-0.89, 0.81, 1.1, 2.5, 3.5], "RPBE": [-1.13, 0.83, 0.9, 2.3, 3.3], "bonds_at_the_saddle": "H–H 0.95 Å, H–O 1.34 Å", "log10_prefactor": 9.6}]}, "the_precursor_alone": {"about": "One dose and purge of the precursor on the clean face at 400 °C, in rev-vdW-DF2's simulation.", "gases_given_off_less_taken_up_per_nm2": {"SiF2(g)": 8.9, "WOF4(g)": -7.3, "SiF4(g)": 1.1, "WO2F2(g)": 0.018}, "left_on_each_nm2": {"O*": 7.3, "F*": 7.0}, "one_of_its_routes": "WOF4(g) → W(s) + 4 F* + O*", "steps": [{"step": "WOF4(g) → WOF4*", "values": "as above"}, {"step": "WOF4* → WOF3* + F*", "values": "as above"}, {"step": "WOF3* → WOF2* + F*", "values": "as above"}, {"step": "WOF2* → WOF* + F*", "values": "as above"}, {"step": "WOF* → WO* + F*", "values": "as above"}, {"step": "WO* → W(s) + O*, as at a kink, with no saddle by assumption", "values": "as above"}]}, "by_thermodynamics": {"about": "Each reactant's most favourable overall reaction by itself or with the film, whatever its rate, among the calculated solids and this network's gases, by rev-vdW-DF2's free energy at 300 °C.", "WOF4": {"reaction": "3/4 WSi2(s) + WOF4(g) → 1/2 SiO2(s) + 7/4 W(s) + SiF4(g)", "electronic energy, and free energy at 200, 300 and 400 °C with each gas at 1 bar, in eV": {"rev-vdW-DF2": [-4.08, -3.86, -3.82, -3.79], "r²SCAN+rVV10": [-4.62, -4.4, -4.36, -4.33], "optB88-vdW": [-4.31, -4.08, -4.05, -4.01], "RPBE": [-3.41, -3.19, -3.15, -3.12]}, "agreement": "The functionals agree on the sign at 300 °C, where they differ by up to 1.21 eV, or 31% of its mean size."}, "SiHCl3": {"reaction": "SiHCl3(g) → 1/4 Si(s) + 3/4 SiCl4(g) + 1/2 H2(g)", "electronic energy, and free energy at 200, 300 and 400 °C with each gas at 1 bar, in eV": {"rev-vdW-DF2": [-0.01, -0.08, -0.09, -0.1], "r²SCAN+rVV10": [0.0, -0.07, -0.08, -0.09], "optB88-vdW": [0.0, -0.06, -0.07, -0.09], "RPBE": [0.08, 0.01, 0.0, -0.01]}, "agreement": "The functionals disagree on the sign at 300 °C, where they differ by up to 0.09 eV."}, "H2": "none"}, "decomposition_in_the_gas": {"method": "Single points in Gaussian bases in our DFT code, on PBE0-D3(BJ) structures, for the single steps that a search with the learned potential OrbMol-v2 found likeliest. Saddles have transition-state theory's rates, and bonds that break without one a ceiling, from rejoining at every collision. The rates are for 10 Pa of the vapour in 100 Pa of N2, and are forward ones alone, so less is lost where the products rejoin. Surfaces, chains and routes of several steps aren't counted, and can be far faster. Against 5 measured rates of silanes' and aluminium alkyls' eliminations at high pressure, the rates were off by a mean factor of 18.1 in ωB97M-V, 19.8 in PBE0-D3(BJ) and 86.0 in r²SCAN-D4. As free-energy barriers, in ωB97M-V, 8 differences between them of over 0.2 eV (0.68 on average) were 29% off, and 100% had the right sign. So ωB97M-V missed our pass mark (tenfold, with differences under 50% off and 85% right in sign). No transition metal's rate was checked, nor the slowing at low pressure. These rates aren't in the simulation.", "WOF4": {"fastest_at_400_°C": "WOF4 → WOF3 + F", "log10 of a ceiling on the calculated channels' forward rate per second at 200, 300 and 400 °C": {"ωB97M-V": [-39.7, -29.6, -22.5], "PBE0-D3(BJ)": [-39.5, -29.4, -22.4], "r²SCAN-D4": [-42.5, -31.9, -24.5], "ωB97M(2)": [-40.7, -30.4, -23.2], "CCSD(T)": [-40.8, -30.5, -23.3]}}, "SiHCl3": {"fastest_at_400_°C": "SiHCl3 → SiCl2 + HCl", "log10 of the calculated channels' forward rate per second at 200, 300 and 400 °C": {"ωB97M-V": [-18.0, -12.5, -8.6], "PBE0-D3(BJ)": [-16.2, -11.0, -7.4], "r²SCAN-D4": [-15.6, -10.5, -7.0], "ωB97M(2)": [-18.8, -13.1, -9.2], "CCSD(T)": [-18.4, -12.8, -8.9]}}, "H2": {"fastest_at_400_°C": "H2 → 2 H", "log10 of a ceiling on the calculated channels' forward rate per second at 200, 300 and 400 °C": {"ωB97M-V": [-39.8, -31.6, -25.8], "PBE0-D3(BJ)": [-38.0, -30.1, -24.5], "r²SCAN-D4": [-39.4, -31.3, -25.6], "ωB97M(2)": [-39.8, -31.6, -25.8], "CCSD(T)": [-40.2, -31.9, -26.1]}}}}, "simulated_growth": {"about": "Simulated every 25 °C. Growth is the metal's atoms a nm² in the last cycle, and counts from 0.15. It's unlimited, as in chemical vapour deposition, if it's over 30 or if a dose of the precursor by itself still deposits over a quarter as much after 200 to 1,900 s of it, on the shared steps, which lack any traps or routes that this cycle's add. That deposit may then still be changing, by tenfold or more. What one reactant deposits otherwise is named at about that share, and etching is a net loss of the metal. Such rates assume an endless supply of gas. Self-limited growth needn't be saturated, since the cycle may clear the residues that stop a reactant by itself. A window is where growth is self-limited, the metal's share of the deposit is within 9 at.% of the film's, the precursor doesn't go on depositing with its residues, and no foreign solid is named. One is named only if it's favoured at the end of every dose (in unlimited growth, of the precursor's), among the elements and the incomplete set of compounds, nearly all binary, that were calculated. The face also has to hold over one atom a nm² of each of its foreign elements, even if only in whole ligands, so a solid may be favoured within a window too. Of several, the one that gains most for each of its atoms is named, though another may be more stable. All four functionals put every checked deposition from a halide, a carbonyl or RuO4 too far uphill, by about half of its enthalpy's mean size, so a lack of growth, or etching, may be false even where they agree.", "doubt": "Near or below the simulated amounts of F* and O*, DFT's layers rebuild the face or react, so their saturation is unsure, and a real face may go on reacting.", "rev-vdW-DF2": {"outcomes": {"50 to 250 °C": "no growth of WSi2, with solid SiO2 favoured", "275 to 350 °C": "no growth of WSi2", "375 to 475 °C": "no growth of WSi2, with solid SiO2 favoured", "500 to 650 °C": "self-limited growth, off the film's composition"}, "°C": [100, 150, 200, 250, 300, 350, 400], "W in a cycle": [0, 0.011, 0.0076, 0, 0.0072, 0.035, 0], "Si in a cycle": [0, -0.015, 0, 0, 0, 0, 0.15], "W from the precursor alone": [0, 0, 0.027, 0.0083, 0, 0, 0], "still_changing_in_the_last_cycle": "175, 225 and 375 to 475 °C", "earlier_cycles_that_did_grow_where_the_last_doesn't,_if_ten_or_more": {"200 °C": 22, "400 °C": 34}, "at_400_°C_where_the_cycles_give_no_growth": {"left_on_each_nm2": {"O*": 15, "Cl*": 4.3, "H*": 0.2, "SiO*": 0.067}, "most_limiting_step": "The face is still slowly filling with O, of which the doses remove less than they bring."}}, "r²SCAN+rVV10": {"outcomes": {"50 to 300 °C": "no growth of WSi2, with solid SiO2 favoured", "325 to 400 °C": "no growth of WSi2", "425 to 600 °C": "no growth of WSi2, with solid SiO2 favoured", "625 to 650 °C": "self-limited growth, off the film's composition"}, "°C": [100, 150, 200, 250, 300, 350, 400], "W in a cycle": [0, 0, 0.026, 0, 0, 0.0062, 0.03], "Si in a cycle": [0, 0, -0.034, 0, 0, 0, 0], "W from the precursor alone": [0, 0, 0.01, 0.027, 0, 0, 0], "still_changing_in_the_last_cycle": "475 to 600 °C", "earlier_cycles_that_did_grow_where_the_last_doesn't,_if_ten_or_more": {"250 °C": 22, "275 °C": 10, "300 °C": 10}, "at_400_°C_where_the_cycles_give_no_growth": {"left_on_each_nm2": {"O*": 16, "Cl*": 4.8, "H*": 1.1, "F*": 0.46}, "most_limiting_step": "The face is still slowly filling with O, of which the doses remove less than they bring."}}, "optB88-vdW": {"outcomes": {"50 to 225 °C": "no growth of WSi2, with solid SiO2 favoured", "250 to 375 °C": "no growth of WSi2", "400 to 475 °C": "no growth of WSi2, with solid SiO2 favoured", "500 to 525 °C": "no growth of WSi2", "550 to 650 °C": "self-limited growth, off the film's composition"}, "°C": [100, 150, 200, 250, 300, 350, 400], "W in a cycle": [0, 0.033, 0.0065, 0, 0, 0.016, 0.017], "Si in a cycle": [0, -0.048, 0, 0, 0, 0, 0], "W from the precursor alone": [0, 0, 0, 0.0093, 0, 0, 0], "still_changing_in_the_last_cycle": "400 to 425 and 550 °C", "earlier_cycles_that_did_grow_where_the_last_doesn't,_if_ten_or_more": {"175 °C": 14, "200 °C": 15}, "at_400_°C_where_the_cycles_give_no_growth": {"left_on_each_nm2": {"O*": 14, "Cl*": 4.7, "H*": 0.49}, "most_limiting_step": "None was found within a few cycles, but making WOF* + O* → WO2F* ten times faster both ways helps later. Over the last 20 of 200 more cycles the mean growth is 0.021 with that haste, and 0.00057 without. No other step was followed so long."}}, "RPBE": {"outcomes": {"50 to 650 °C": "no growth of WSi2"}, "°C": [100, 150, 200, 250, 300, 350, 400], "W in a cycle": [0, 0, 0, 0, 0, 0, 0], "Si in a cycle": [0, 0, 0, 0, 0, 0, -0.0054], "W from the precursor alone": [0, 0, 0, 0, 0, 0, 0], "still_changing_in_the_last_cycle": "625 to 650 °C", "at_400_°C_where_the_cycles_give_no_growth": {"left_on_each_nm2": {"F*": 1.1, "H*": 0.42, "Cl*": 0.12}, "most_limiting_step": "The face is still slowly filling with F, of which the doses remove less than they bring."}}, "rev-vdW-DF2, if every adsorbate crowds every other": {"50 to 350 °C": "no growth of WSi2, with solid SiO2 favoured", "375 to 650 °C": "no growth of WSi2"}, "rev-vdW-DF2, if a metal atom can join or leave the film with one halogen, as at a kink": {"50 to 250 °C": "no growth of WSi2, with solid SiO2 favoured", "275 to 350 °C": "no growth of WSi2", "375 to 475 °C": "no growth of WSi2, with solid SiO2 favoured", "500 to 650 °C": "self-limited growth, off the film's composition"}}, "one_simulated_cycle": {"about": "Cycle 100 of rev-vdW-DF2's simulation at 500 °C, on each nm². Only the largest amounts are given.", "doses": [{"dose": "WOF4", "gases_given_off_less_taken_up": {"WOF4(g)": -1.2, "WO2F2(g)": 0.58, "WOF3(g)": 0.017, "WF5(g)": 0.011, "WF6(g)": 0.011}, "left_after_its_purge": {"O*": 5.7, "F*": 5.1, "Cl*": 1.1}, "change_in_solids": {"W(s)": 0.57}}, {"dose": "SiHCl3", "gases_given_off_less_taken_up": {"SiHCl3(g)": -1.9, "SiF2(g)": 0.81, "HCl(g)": 0.64, "SiCl2(g)": 0.59, "H2(g)": 0.59, "SiF4(g)": 0.39, "SiHF3(g)": 0.037}, "left_after_its_purge": {"O*": 5.7, "Cl*": 4.8, "F*": 1.7}, "change_in_solids": {}}, {"dose": "H2", "gases_given_off_less_taken_up": {"HCl(g)": 3.7, "H2(g)": -1.9, "HF(g)": 0.026, "SiF2(g)": 0.0073}, "left_after_its_purge": {"O*": 5.7, "F*": 1.7, "Cl*": 1.1}, "change_in_solids": {}}]}, "simulated_window_up_to_400_°C": {"rev-vdW-DF2": "none", "r²SCAN+rVV10": "none", "optB88-vdW": "none", "RPBE": "none", "agreement": "No functional has one.", "rev-vdW-DF2, if every adsorbate crowds every other": "none", "rev-vdW-DF2, if a metal atom can join or leave the film with one halogen, as at a kink": "none"}}